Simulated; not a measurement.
{"material": "amorphous Sc₀.₈Si₀.₂O₁.₆ on 4H-SiC", "family": "amorphous insulators on GaN and silicon carbide", "design": {"channel": "4H-SiC", "host": "Sc", "guest": "Si", "share": 0.2, "nitrogen": 0}, "what": "one cell of amorphous Sc₀.₈Si₀.₂O₁.₆", "formula": "Sc32O64Si8", "method": "Quenched from the melt with the learned potential PET-MAD, which also gave the vibrations, and relaxed with its cell in r²SCAN (our DFT code). The gap with vibrations is from one snapshot, so its difference from the gap at rest is noisy. A gap is at Γ. It passes over one filled level for every 20 anions, and up to as many empty ones that are spread over fewer than ten atoms. The number of empty levels that are passed over is 1 in r²SCAN, 0 in HSE06, and in dielectric-dependent PBE0 0 at rest and 0 in the snapshot. So those four gaps may not all end on the same level. With no empty level passed over in each, and the same filled ones, the gaps would be 4.45, 5.67, 6.56 and 6.30 eV. Our DFT code is version 0.2.0, and VASP is version 6.6.1, in our patched build r10. PET-MAD gives forces in two ways, as the gradient of its energy and by a quicker direct prediction, which needn't agree with it. This cell was quenched with the gradient, and the glasses in the method's own check against measurements with the direct forces. The optical permittivity is from r²SCAN in VASP.", "check_against_measurements": {"summary": "Barriers for holes were compared with 18 photoemission values from three groups, mostly of simple oxides on GaN. A change of insulator within one group's values was 0.63 eV off, against 1.03 eV for predicting no change, but among the metal oxides alone it was hardly better than predicting no change. Barriers for electrons failed the same check (1.6 eV off, no better than no change), and oxynitrides, the interface's own dipole and the other properties are unchecked.", "properties": {"barrier for holes": {"bar": "missed, with an error in a change of 0.63 eV, where 0.5 was allowed and predicting no change gives 1.03", "least_change_taken_as_resolved": "0.65 eV"}}, "failed": {"barrier for electrons": "an error in a change of 1.63 eV, against a bar of 0.50 and 1.60 for predicting no change"}}, "known_limit": "Against 12 measured cases on GaN and SiC, ten of this method's conduction edges were within about 0.8 eV, as often high as low. MgO's was about 3 eV too low, and that of an oxide of Al and Ti 1.5 eV too high. So a change in the barrier for electrons between insulators was no better than predicting none.", "caveats": ["By our own rule, a cell is partly crystallised if its cations' strongest Bragg peak is over half a perfect crystal's. Glassy ones have 0.15 to 0.4 of it, and some lie between.", "The hybrid's gaps of these glasses can miss those of real films by about 2 eV either way. Silica's is 9.9 eV against a measured 8.9 (Afanas'ev and Stesmans, 2000), and MgO's barriers on GaN are 2.3 eV for holes and 0.1 for electrons, against a measured 1.2 and 2.8 (Supardan and colleagues, 2019)."], "quench_ps": 13.8, "partly_crystallised": false, "density_g_cm3": 3.532, "optical_permittivity_zz": 3.797, "gap_ev": {"r2scan": 4.515, "hse06": 5.668, "dielectric_dependent_pbe0": 6.562, "dielectric_dependent_pbe0_with_vibrations": 6.3}, "cations": {"Sc": {"anions_around": 6.219, "median_bond_angstrom": 2.131}, "Si": {"anions_around": 4.0, "median_bond_angstrom": 1.634}}, "largest_force_left_ev_angstrom": 0.049, "structure_from_learned_potential": {"lattice_angstrom": [[10.903, 0.0, 0.0], [0.0, 10.903, 0.0], [0.0, 0.0, 10.903]], "sites_fractional": [["Sc", 0.8892, 0.4308, 0.3566], ["O", 0.7048, 0.1096, 0.3766], ["O", 0.0742, 0.19, 0.9055], ["Sc", 0.9212, 0.1897, 0.6516], ["Si", 0.5651, 0.9526, 0.0843], ["O", 0.1349, 0.5813, 0.0536], ["O", 0.5647, 0.8132, 0.1486], ["Si", 0.037, 0.68, 0.6278], ["O", 0.6916, 0.9897, 0.0099], ["O", 0.2841, 0.8702, 0.1951], ["O", 0.0487, 0.1187, 0.5266], ["Si", 0.5922, 0.1772, 0.6915], ["O", 0.3534, 0.9582, 0.645], ["O", 0.1365, 0.9934, 0.7063], ["Sc", 0.7812, 0.436, 0.6748], ["Sc", 0.557, 0.3815, 0.918], ["Si", 0.1199, 0.4754, 0.1588], ["O", 0.7265, 0.7355, 0.4499], ["Sc", 0.1981, 0.5279, 0.4225], ["Sc", 0.5207, 0.8779, 0.6247], ["O", 0.7937, 0.543, 0.2564], ["Sc", 0.362, 0.286, 0.2124], ["Sc", 0.9673, 0.3419, 0.9221], ["O", 0.4863, 0.7022, 0.5601], ["O", 0.8874, 0.044, 0.7656], ["O", 0.261, 0.1643, 0.0947], ["O", 0.1519, 0.7702, 0.6068], ["Sc", 0.6474, 0.4269, 0.208], ["O", 0.7114, 0.8501, 0.6642], ["O", 0.273, 0.3565, 0.4118], ["O", 0.8785, 0.9735, 0.4707], ["O", 0.4495, 0.9288, 0.9936], ["Sc", 0.9243, 0.9088, 0.1248], ["Sc", 0.0356, 0.1752, 0.1181], ["O", 0.8887, 0.0753, 0.1976], ["Si", 0.2696, 0.0674, 0.701], ["O", 0.6283, 0.3099, 0.0706], ["O", 0.0657, 0.2122, 0.2982], ["Sc", 0.2691, 0.9757, 0.0405], ["Sc", 0.1912, 0.1878, 0.4257], ["O", 0.2629, 0.4411, 0.1846], ["Sc", 0.3058, 0.5234, 0.9709], ["Sc", 0.5105, 0.0904, 0.369], ["Sc", 0.4095, 0.7203, 0.2272], ["Si", 0.7766, 0.7414, 0.5908], ["O", 0.2987, 0.0846, 0.8467], ["Sc", 0.3938, 0.3357, 0.556], ["O", 0.3392, 0.1379, 0.3347], ["O", 0.9496, 0.362, 0.7298], ["Sc", 0.424, 0.5923, 0.6965], ["Sc", 0.7365, 0.1695, 0.1256], ["Sc", 0.7554, 0.9317, 0.8347], ["Sc", 0.5109, 0.724, 0.9463], ["O", 0.9252, 0.7695, 0.5877], ["O", 0.5466, 0.9306, 0.445], ["O", 0.2587, 0.6224, 0.801], ["O", 0.179, 0.4019, 0.876], ["O", 0.5546, 0.0618, 0.1843], ["O", 0.7254, 0.2477, 0.6623], ["O", 0.5302, 0.1905, 0.5499], ["O", 0.8788, 0.2755, 0.4874], ["O", 0.5472, 0.6031, 0.297], ["O", 0.2387, 0.6863, 0.3244], ["O", 0.0791, 0.006, 0.0621], ["O", 0.4447, 0.776, 0.7806], ["O", 0.7824, 0.3062, 0.268], ["O", 0.7491, 0.6121, 0.651], ["Sc", 0.6013, 0.5857, 0.4775], ["O", 0.2737, 0.1934, 0.6204], ["O", 0.6949, 0.7298, 0.8943], ["Si", 0.164, 0.8092, 0.2659], ["Si", 0.748, 0.596, 0.9421], ["O", 0.1146, 0.8997, 0.3722], ["O", 0.054, 0.7812, 0.1672], ["O", 0.1744, 0.8515, 0.9124], ["O", 0.5301, 0.3151, 0.3207], ["O", 0.5243, 0.4587, 0.5931], ["O", 0.6066, 0.0381, 0.7366], ["O", 0.8896, 0.6005, 0.9827], ["O", 0.6533, 0.5736, 0.0603], ["O", 0.2841, 0.4859, 0.605], ["O", 0.0593, 0.4998, 0.2948], ["Sc", 0.9125, 0.1328, 0.3755], ["Sc", 0.6839, 0.2774, 0.452], ["O", 0.0223, 0.6354, 0.7684], ["O", 0.3926, 0.3563, 0.0054], ["O", 0.7916, 0.8446, 0.2339], ["O", 0.0518, 0.5551, 0.5466], ["Sc", 0.0382, 0.7087, 0.9602], ["O", 0.8656, 0.2248, 0.0113], ["Sc", 0.1444, 0.4881, 0.7267], ["Sc", 0.7285, 0.9217, 0.389], ["Sc", 0.0398, 0.0042, 0.8735], ["Sc", 0.7025, 0.6897, 0.2156], ["O", 0.5129, 0.2665, 0.78], ["O", 0.3848, 0.6598, 0.066], ["O", 0.9178, 0.8666, 0.9391], ["O", 0.7309, 0.4695, 0.8565], ["Sc", 0.2607, 0.2428, 0.9298], ["O", 0.4785, 0.5451, 0.8696], ["O", 0.7417, 0.4542, 0.4788], ["Sc", 0.2614, 0.8127, 0.7581], ["Sc", 0.0446, 0.9311, 0.5356], ["O", 0.0435, 0.3666, 0.0935]]}, "structure_after_r2scan": {"lattice_angstrom": [[10.952, -0.061, -0.168], [-0.061, 11.022, -0.068], [-0.168, -0.068, 10.469]], "sites_fractional": [["Sc", 0.8935, 0.4093, 0.3609], ["O", 0.6903, 0.1045, 0.4227], ["O", 0.0544, 0.1811, 0.8395], ["Sc", 0.9378, 0.1876, 0.6834], ["Si", 0.5785, 0.9489, 0.0893], ["O", 0.1137, 0.545, 0.0241], ["O", 0.5776, 0.8111, 0.1558], ["Si", 0.0262, 0.6745, 0.6175], ["O", 0.696, 0.9974, 0.0089], ["O", 0.3016, 0.8787, 0.2013], ["O", 0.0299, 0.1109, 0.532], ["Si", 0.5807, 0.1804, 0.7147], ["O", 0.3497, 0.9606, 0.6343], ["O", 0.1354, 0.9772, 0.6961], ["Sc", 0.7984, 0.4394, 0.6705], ["Sc", 0.5745, 0.4069, 0.9214], ["Si", 0.1326, 0.4689, 0.1557], ["O", 0.7144, 0.736, 0.4267], ["Sc", 0.1952, 0.5319, 0.4098], ["Sc", 0.5109, 0.8718, 0.6159], ["O", 0.7963, 0.5182, 0.2493], ["Sc", 0.3505, 0.2996, 0.2213], ["Sc", 0.0229, 0.3346, 0.9226], ["O", 0.4775, 0.6973, 0.5457], ["O", 0.8847, 0.0278, 0.7559], ["O", 0.3245, 0.1613, 0.0859], ["O", 0.1423, 0.7604, 0.5907], ["Sc", 0.6426, 0.4161, 0.2211], ["O", 0.7019, 0.8518, 0.6481], ["O", 0.2538, 0.3522, 0.3975], ["O", 0.8683, 0.9565, 0.4451], ["O", 0.4605, 0.9285, 0.9945], ["Sc", 0.9434, 0.9068, 0.1405], ["Sc", 0.0253, 0.1771, 0.1465], ["O", 0.8821, 0.0715, 0.2075], ["Si", 0.2617, 0.0619, 0.6945], ["O", 0.6461, 0.3128, 0.0642], ["O", 0.0247, 0.2438, 0.3263], ["Sc", 0.2838, 0.9848, 0.039], ["Sc", 0.1717, 0.1862, 0.4317], ["O", 0.274, 0.4866, 0.205], ["Sc", 0.3123, 0.5283, 0.973], ["Sc", 0.4943, 0.0865, 0.3777], ["Sc", 0.4208, 0.721, 0.2394], ["Si", 0.7685, 0.745, 0.5737], ["O", 0.2898, 0.0778, 0.8474], ["Sc", 0.3851, 0.3324, 0.5388], ["O", 0.3228, 0.1412, 0.3435], ["O", 0.9647, 0.3844, 0.7456], ["Sc", 0.411, 0.5928, 0.686], ["Sc", 0.7468, 0.1716, 0.1127], ["Sc", 0.7518, 0.93, 0.83], ["Sc", 0.5084, 0.7299, 0.945], ["O", 0.9171, 0.7665, 0.5761], ["O", 0.5277, 0.9197, 0.429], ["O", 0.2511, 0.6215, 0.7989], ["O", 0.214, 0.3808, 0.8596], ["O", 0.584, 0.0475, 0.2061], ["O", 0.7042, 0.2664, 0.6955], ["O", 0.5129, 0.1913, 0.569], ["O", 0.8661, 0.2827, 0.5253], ["O", 0.5522, 0.5882, 0.2882], ["O", 0.2458, 0.7004, 0.3355], ["O", 0.0932, 0.0283, 0.0674], ["O", 0.4343, 0.7757, 0.7727], ["O", 0.7687, 0.2826, 0.2851], ["O", 0.7431, 0.6152, 0.6335], ["Sc", 0.5987, 0.5785, 0.4781], ["O", 0.2606, 0.1905, 0.6175], ["O", 0.6894, 0.7427, 0.8855], ["Si", 0.1808, 0.8181, 0.2651], ["Si", 0.7457, 0.6137, 0.9382], ["O", 0.1111, 0.9147, 0.3552], ["O", 0.0783, 0.7763, 0.1546], ["O", 0.173, 0.8516, 0.9121], ["O", 0.5131, 0.3107, 0.3363], ["O", 0.511, 0.455, 0.5904], ["O", 0.6049, 0.0412, 0.7482], ["O", 0.8761, 0.6343, 0.0068], ["O", 0.6436, 0.5788, 0.0476], ["O", 0.2734, 0.4853, 0.5916], ["O", 0.0516, 0.4947, 0.2795], ["Sc", 0.8812, 0.1343, 0.3971], ["Sc", 0.6692, 0.2757, 0.4772], ["O", 0.0157, 0.6386, 0.7656], ["O", 0.4141, 0.3814, 0.0339], ["O", 0.8059, 0.8316, 0.2206], ["O", 0.0363, 0.5478, 0.5358], ["Sc", 0.0367, 0.7105, 0.962], ["O", 0.8969, 0.2451, 0.029], ["Sc", 0.1422, 0.4866, 0.7237], ["Sc", 0.7079, 0.9229, 0.3597], ["Sc", 0.0434, 0.9974, 0.8719], ["Sc", 0.7199, 0.6755, 0.2136], ["O", 0.4955, 0.258, 0.8143], ["O", 0.3802, 0.6746, 0.0647], ["O", 0.9243, 0.8726, 0.9476], ["O", 0.734, 0.4909, 0.8472], ["Sc", 0.3326, 0.2468, 0.9198], ["O", 0.4715, 0.5498, 0.8635], ["O", 0.732, 0.4483, 0.4711], ["Sc", 0.2516, 0.8118, 0.7502], ["Sc", 0.0301, 0.9243, 0.5241], ["O", 0.1256, 0.3283, 0.1024]]}, "run_times": ["r²SCAN and HSE06 on the channel's crystal in our DFT code (8 atoms): 8 s on 16 vCPUs (Intel Xeon).", "melt and quench of the insulator on the channel with PET-MAD, 10 runs (284 atoms): 1,145 to 1,825 s each on 16 vCPUs (AMD EPYC, Intel Xeon).", "r²SCAN relaxation of the stack in our DFT code, 10 runs (380 atoms): 233 to 642 s each on 16 vCPUs (Intel Xeon).", "melt, quench and vibrations of the glass with PET-MAD, on its energy's gradient, 6 runs (104 atoms): 3,682 to 3,884 s each on 4 vCPUs (AMD EPYC).", "r²SCAN relaxation of the glass in our DFT code, 6 runs (104 atoms): 75 to 709 s each on 16 vCPUs (AMD EPYC, Intel Xeon).", "levels of the glass in our DFT code, once with HSE06 and twice with dielectric-dependent PBE0, 6 runs (104 atoms): 273 to 577 s each on 16 vCPUs (AMD EPYC, Intel Xeon)."]}